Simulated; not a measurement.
{"formula": "LiAsBr4", "space_group": "C2/c", "property": "band gap", "method": {"name": "HSE06, without phonons or spin–orbit coupling, but for the values that name the coupling", "program": "dft", "known_error": "In our tests on 150 semiconductors to which it gave 1 to 4 eV, HSE06 missed the measured gap by 0.3 eV on average, and was up to about 1 eV too narrow in ionic ones."}, "notes": ["HSE06's band edges were sought on its k-mesh, at points where the ground state's bands lie at or near their edges, and where its own levels pointed to a narrower gap. So a place that symmetry doesn't fix is usually taken from those bands, and is only rough.", "In our tests on 16 gaps under 4 eV, HSE06 with the coupling was 0.2 eV narrower than measured on average, and it can be 1 eV narrower in an ionic crystal.", "Coordinates of k are in the reciprocal axes of the conventional cell."], "structure": {"cell": {"a": 7.664, "b": 15.485, "c": 6.65, "beta": 124.91}, "sites": [["Li", "4e", 0, 0.0687, 0.25], ["As", "4e", 0, 0.5827, 0.25], ["Br", "8f", 0.2298, 0.3137, 0.7352], ["Br", "8f", 0.2431, 0.0604, 0.7608]], "relaxed_in": "r²SCAN+rVV10", "starting_structure": "a calculated one from the Alexandria database"}, "values": {"band_gap_eV": 3.33, "gap_type": "indirect", "valence_top_at": "zone-boundary point k = (0, 1, 0)", "conduction_bottom_at": "near k = (0.25, 1, 0.09)", "least_direct_gap_eV": 3.41, "least_direct_gap_at": "near k = (0.13, 1, 0.04)", "band_gap_with_spin_orbit_eV": 3.28}, "ground_state": {"method": "r²SCAN+rVV10", "program": "dft", "energy_above_hull_meV_per_atom": 36, "band_gap_eV": 2.78, "magnetic_order": "none"}, "notes_on_the_results": {"notes": ["The gap with spin–orbit coupling is HSE06's, less the 0.05 eV that the coupling takes from the gap in r²SCAN on this structure."]}, "run_times": {"this_property": ["HSE06 single point with band energies (12 atoms, 36 k-points, bands at 8 k-points): 20 s on 16 vCPUs (Intel Xeon).", "r²SCAN single point, 2 runs (12 atoms): 9 s (36 k-points) and 21 s (120 k-points) on 4 vCPUs (Intel Xeon).", "r²SCAN single point with band energies, 2 runs (12 atoms, 36 k-points): 7 s (bands at 52 k-points) and 11 s (bands at 85 k-points) on 16 vCPUs (Intel Xeon).", "r²SCAN single point with band energies (12 atoms, 36 k-points, bands at 30 k-points): 21 s on 4 vCPUs (Intel Xeon).", "r²SCAN+SOC single point with band energies (12 atoms, 36 k-points, with a search for the band edges over many further k-points): 11 s on 16 vCPUs (Intel Xeon).", "Together these used 16 vCPU-minutes.", "Of these, the runs added for a study of the band edges with spin–orbit coupling (methods run: r²SCAN, r²SCAN+SOC) used 11 vCPU-minutes.", "A calculation may also rest on runs that weren't added for it."]}}